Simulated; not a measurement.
{"formula": "TlIrOsO6", "space_group": "Imma", "property": "relaxed structure and formation energy", "method": {"name": "r²SCAN", "program": "dft", "known_error": "On oxides and halides in our tests, it missed measured formation enthalpies by 0.07 eV per atom and volumes by 1% on average. Its competing phases and elements may have used any of our builds. Put on one zero, their energies agreed within 0.13 meV per atom in nine of ten, but about one magnetic run in fifty ended in another state."}, "notes": ["A learned potential took the relaxation's first steps, and DFT finished it. No distortion of lower symmetry was looked for, except any that an order of spins or orbitals brings, so the crystal may be unstable against one.", "The values with spin–orbit coupling rest on a further run, with no atom moved. All the others leave it out.", "The hull is built from a list of measured and predicted phases of these elements, in the same method. Most of those were relaxed by a learned potential and then loosely by DFT, which in a few left the potential's cell as it was.", "In our tests the cohesive energies of 22 transition metals missed by 0.4 eV per atom on average, and a compound carries its elements' errors in proportion.", "Without spin–orbit coupling, which lowers free atoms of Tl, Pb, Bi and Po, the cohesive energy is too high.", "The states at the Fermi level are averaged over about 0.1 eV.", "A label such as O1 counts that element's sites, in the structure's order.", "The formation energy is relative to hcp Tl, fcc Ir, hcp Os and O₂ molecules.", "Our list of phases has no other structure of this formula, so none was compared."], "values": {"formation_energy_eV_per_atom": -0.961, "energy_above_hull_meV_per_atom": 62, "cohesive_energy_eV_per_atom": 4.78, "band_gap_eV": 0.0, "states_at_fermi_level_per_eV_per_atom": 0.5, "unenhanced_sommerfeld_coefficient_mJ_per_K2_per_mol_of_atoms": 1.18, "density_g_per_cm3": 8.91, "volume_Å3_per_atom": 14.14, "magnetic_order": "none", "formation_energy_with_spin_orbit_eV_per_atom": -0.957, "band_gap_with_spin_orbit_eV": 0.0, "states_at_fermi_level_with_spin_orbit_per_eV_per_atom": 0.51, "dimensions_of_bonding": 3, "is_polar": false, "nearest_neighbours_Å": {"Os–O": 1.87, "Ir–O": 1.92, "Tl–O": 2.79}, "neighbours": {"Tl": "5 O (1 at 2.79 and 4 at 3.08 Å) [5 more O at 3.40 to 3.46 Å]", "Ir": "6 O (2 at 1.92 and 4 at 1.95 Å) [IrO₆ octahedron, angles 86 to 94°]", "Os": "6 O (4 at 1.87 and 2 at 1.89 Å) [OsO₆ octahedron]", "O1": "2 Ir at 1.92 Å (132° apart) and 1 Tl at 2.79 Å", "O2": "2 Os at 1.89 Å (143° apart)", "O3": "1 Os at 1.87 Å, 1 Ir at 1.95 Å (Os–O–Ir 137°) and 1 Tl at 3.08 Å"}, "shortest_distances_of_other_pairs_Å": {"Ir–Ir": 3.52, "Ir–Os": 3.56, "Os–Os": 3.59, "Tl–Ir": 3.97}, "lowest_mixture_of_other_formulas": [{"formula": "TlOs2O6", "space_group": "R-3m", "share_of_atoms": 0.429, "formation_energy_eV_per_atom": -1.128, "structure_is_by_analogy": true}, {"formula": "Tl2Ir2O7", "space_group": "Fd-3m", "share_of_atoms": 0.349, "formation_energy_eV_per_atom": -0.925, "structure_is_from": "Alexandria"}, {"formula": "IrO2", "space_group": "P4_2/mnm", "share_of_atoms": 0.143, "formation_energy_eV_per_atom": -0.949, "structure_is_from": "the Materials Project"}, {"formula": "OsO4", "space_group": "C2/c", "share_of_atoms": 0.079, "formation_energy_eV_per_atom": -1.023, "structure_is_from": "the Materials Project"}], "energy_above_that_mixture_meV_per_atom": 62}, "structure": {"cell": {"a": 7.031, "b": 7.186, "c": 10.074}, "sites": [["Tl", "4e", 0, 0.25, 0.6037], ["Ir", "4c", 0.25, 0.25, 0.25], ["Os", "4a", 0, 0, 0], ["O", "4e", 0, 0.25, 0.3269], ["O", "4e", 0, 0.25, 0.9408], ["O", "16j", 0.1908, 0.053, 0.1237]], "relaxed_in": "r²SCAN", "before_relaxation": {"source": "a calculated one from the Alexandria database", "space_group": "Imma", "cell": {"a": 7.13, "b": 7.273, "c": 10.215}, "sites": [["Tl", "4e", 0, 0.25, 0.6033], ["Ir", "4c", 0.25, 0.25, 0.25], ["Os", "4a", 0, 0, 0], ["O", "4e", 0, 0.25, 0.3267], ["O", "4e", 0, 0.25, 0.9411], ["O", "16j", 0.191, 0.0528, 0.1239]]}}, "notes_on_the_results": {"notes": ["Through its 5 O, Tl shares corners with 6 Ir and 4 Os. Through its 6 O, Ir shares corners with 6 Tl, 2 Ir (Ir–O–Ir 132°) and 4 Os. Through its 6 O, Os shares corners with 4 Tl, 4 Ir and 2 Os (Os–O–Os 143°).", "No lower state came from starting with parallel or opposed spins. The first, coarse run had moments, which died in the relaxation."]}, "run_times": {"relaxation_and_ground_state": ["The learned potential PET-MAD, first guess at the structure, which DFT may not use (18 atoms): 9 s on 4 vCPUs (AMD EPYC).", "r²SCAN single point, 7 runs (18 atoms): from 10 s (72 k-points, light settings) to 32 s (48 k-points, spin-polarised) on 4 vCPUs (Intel Xeon), summing to 2.2 min.", "r²SCAN single point, 9 runs (spin-polarised, light settings): from 11 s (18 atoms, 72 k-points) to 53 s (36 atoms, 32 k-points) on 16 vCPUs (Intel Xeon), summing to 3.9 min.", "r²SCAN relaxation, 3 runs (18 atoms): from 30 s (7×7×7 k-mesh, 3 steps) to 49 s (144 k-points, spin-polarised, 7 steps) on 16 vCPUs (Intel Xeon), summing to 2.1 min.", "r²SCAN single point with band energies (18 atoms, 192 k-points, bands at 176 k-points): 18 s on 16 vCPUs (Intel Xeon).", "r²SCAN single point with density of states (18 atoms, 4×4×4 k-mesh, 8×8×8 k-mesh for the density of states): 13 s on 16 vCPUs (Intel Xeon).", "r²SCAN+SOC single point with density of states (18 atoms, 4×4×4 k-mesh, 8×8×8 k-mesh for the density of states): 39 s on 16 vCPUs (Intel Xeon).", "Together these used 2.1 vCPU-hours."]}}